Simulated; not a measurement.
{"material": "amorphous Zr₀.₉Er₀.₁O₁.₆₇N₀.₁₉ on GaN", "family": "amorphous insulators on GaN and silicon carbide", "design": {"channel": "GaN", "host": "Zr", "guest": "Er", "share": 0.1, "nitrogen": 0.1}, "what": "one periodic stack of partly crystallised Zr₀.₉Er₀.₁O₁.₆₇N₀.₁₉ and GaN(0001), with two interfaces", "formula": "Er4Ga120Zr34H18N128O71", "method": "Quenched from the melt with the learned potential PET-MAD, and partly relaxed in r²SCAN (our DFT code) with the channel's inner planes held. The barriers use this stack's line-up, HSE06 edges for the channel, and dielectric-dependent PBE0 edges for the vibrating glass. The channel is two mirrored halves, whose backs are capped with hydrogen and face each other across a gap.", "check_against_measurements": {"summary": "Barriers for holes were compared with 18 photoemission values from three groups, mostly of simple oxides on GaN. A change of insulator within one group's values was 0.63 eV off, against 1.03 eV for predicting no change, but among the metal oxides alone it was hardly better than predicting no change. Barriers for electrons failed the same check (1.6 eV off, no better than no change), and oxynitrides, the interface's own dipole and the other properties are unchecked.", "properties": {"barrier for holes": {"bar": "missed, with an error in a change of 0.63 eV, where 0.5 was allowed and predicting no change gives 1.03", "least_change_taken_as_resolved": "0.65 eV"}}, "failed": {"barrier for electrons": "an error in a change of 1.63 eV, against a bar of 0.50 and 1.60 for predicting no change"}}, "known_limit": "Against 12 measured cases on GaN and SiC, ten of this method's conduction edges were within about 0.8 eV, as often high as low. MgO's was about 3 eV too low, and that of an oxide of Al and Ti 1.5 eV too high. So a change in the barrier for electrons between insulators was no better than predicting none. Where our DFT code holds a lanthanide's 4f shell in the core, it uses pslibrary's PAW files with an added f projector. That projector was set by agreement with VASP, so a repeat in VASP isn't wholly independent.", "caveats": ["The learned potential treated Er as Y. DFT has Er with its 4f shell in the core, so the edges leave out any 4f levels.", "By our own rule, a cell is partly crystallised if its cations' strongest Bragg peak is over half a perfect crystal's. Glassy ones have 0.15 to 0.4 of it, and some lie between.", "The hybrid's gaps of these glasses can miss those of real films by about 2 eV either way. Silica's is 9.9 eV against a measured 8.9 (Afanas'ev and Stesmans, 2000), and MgO's barriers on GaN are 2.3 eV for holes and 0.1 for electrons, against a measured 1.2 and 2.8 (Supardan and colleagues, 2019)."], "against_photoemission": "This very pair wasn't compared. In the check's ZrO₂ on GaN, the insulator's conduction edge over the channel's valence edge is 0.32 eV below one group's measured value, and the barrier for holes is 0.75 eV above one group's measured value. Nitrogen moves the valence edge, and this design may miss by another amount.", "quench_ps": 13.8, "partly_crystallised": true, "strongest_bragg_peak_of_the_cations": 0.661, "barriers_ev": {"electrons": 0.741, "holes": 0.701}, "r2scan_gap_at_one_k_point_ev": 2.09, "largest_force_left_ev_angstrom": 0.16, "structure_from_learned_potential": {"lattice_angstrom": [[9.567, 5.524, 0.0], [-9.567, 5.524, 0.0], [0.0, 0.0, 44.835]], "sites_fractional": [["Ga", 0.0037, 0.5001, 0.6248], ["Ga", 0.1677, 0.8309, 0.6268], ["Ga", 0.0023, 0.0006, 0.628], ["Ga", 0.175, 0.3351, 0.6243], ["Ga", 0.3366, 0.6686, 0.6239], ["Ga", 0.3355, 0.168, 0.6269], ["Ga", 0.5068, 0.5045, 0.6273], ["Ga", 0.6721, 0.8356, 0.6263], ["Ga", 0.5041, 0.0053, 0.6255], ["Ga", 0.6692, 0.3353, 0.6246], ["Ga", 0.8372, 0.6649, 0.6265], ["Ga", 0.8391, 0.1703, 0.6262], ["N", 0.1699, 0.6685, 0.6107], ["N", 0.3352, 0.0007, 0.6122], ["N", 0.1699, 0.1648, 0.6112], ["N", 0.3413, 0.5037, 0.6114], ["N", 0.5057, 0.8382, 0.612], ["N", 0.5009, 0.3354, 0.6124], ["N", 0.6716, 0.669, 0.6121], ["N", 0.8365, 0.0012, 0.6122], ["N", 0.6714, 0.1692, 0.6116], ["N", 0.8355, 0.5, 0.6108], ["N", 0.0013, 0.8332, 0.6125], ["N", 0.0065, 0.3348, 0.6109], ["Ga", 0.1667, 0.6673, 0.5676], ["Ga", 0.3333, 0.0001, 0.5684], ["Ga", 0.1667, 0.1655, 0.5681], ["Ga", 0.3345, 0.5002, 0.5678], ["Ga", 0.5012, 0.8342, 0.5681], ["Ga", 0.4995, 0.3336, 0.5683], ["Ga", 0.6673, 0.6668, 0.5684], ["Ga", 0.8341, 0.0, 0.5685], ["Ga", 0.6677, 0.1669, 0.5679], ["Ga", 0.8337, 0.5004, 0.5677], ["Ga", 1.0, 0.8334, 0.5687], ["Ga", 0.0007, 0.3334, 0.5678], ["N", 0.0, 0.5, 0.5536], ["N", 0.1667, 0.8333, 0.5536], ["N", 0.0, 0.0, 0.5536], ["N", 0.1667, 0.3333, 0.5536], ["N", 0.3333, 0.6667, 0.5536], ["N", 0.3333, 0.1667, 0.5536], ["N", 0.5, 0.5, 0.5536], ["N", 0.6667, 0.8333, 0.5536], ["N", 0.5, 0.0, 0.5536], ["N", 0.6667, 0.3333, 0.5536], ["N", 0.8333, 0.6667, 0.5536], ["N", 0.8333, 0.1667, 0.5536], ["Ga", 0.0, 0.5, 0.5099], ["Ga", 0.1667, 0.8333, 0.5099], ["Ga", 0.0, 0.0, 0.5099], ["Ga", 0.1667, 0.3333, 0.5099], ["Ga", 0.3333, 0.6667, 0.5099], ["Ga", 0.3333, 0.1667, 0.5099], ["Ga", 0.5, 0.5, 0.5099], ["Ga", 0.6667, 0.8333, 0.5099], ["Ga", 0.5, 0.0, 0.5099], ["Ga", 0.6667, 0.3333, 0.5099], ["Ga", 0.8333, 0.6667, 0.5099], ["Ga", 0.8333, 0.1667, 0.5099], ["N", 0.1667, 0.6667, 0.4957], ["N", 0.3333, 1.0, 0.4957], ["N", 0.1667, 0.1667, 0.4957], ["N", 0.3333, 0.5, 0.4957], ["N", 0.5, 0.8333, 0.4957], ["N", 0.5, 0.3333, 0.4957], ["N", 0.6667, 0.6667, 0.4957], ["N", 0.8333, 1.0, 0.4957], ["N", 0.6667, 0.1667, 0.4957], ["N", 0.8333, 0.5, 0.4957], ["N", 0.0, 0.8333, 0.4957], ["N", 1.0, 0.3333, 0.4957], ["Ga", 0.1667, 0.6667, 0.452], ["Ga", 0.3333, 1.0, 0.452], ["Ga", 0.1667, 0.1667, 0.452], ["Ga", 0.3333, 0.5, 0.452], ["Ga", 0.5, 0.8333, 0.452], ["Ga", 0.5, 0.3333, 0.452], ["Ga", 0.6667, 0.6667, 0.452], ["Ga", 0.8333, 1.0, 0.452], ["Ga", 0.6667, 0.1667, 0.452], ["Ga", 0.8333, 0.5, 0.452], ["Ga", 0.0, 0.8333, 0.452], ["Ga", 1.0, 0.3333, 0.452], ["N", 0.0, 0.5, 0.4377], ["N", 0.1667, 0.8333, 0.4377], ["N", 0.0, 0.0, 0.4377], ["N", 0.1667, 0.3333, 0.4377], ["N", 0.3333, 0.6667, 0.4377], ["N", 0.3333, 0.1667, 0.4377], ["N", 0.5, 0.5, 0.4377], ["N", 0.6667, 0.8333, 0.4377], ["N", 0.5, 0.0, 0.4377], ["N", 0.6667, 0.3333, 0.4377], ["N", 0.8333, 0.6667, 0.4377], ["N", 0.8333, 0.1667, 0.4377], ["Ga", 0.0, 0.5, 0.3941], ["Ga", 0.1667, 0.8333, 0.3941], ["Ga", 0.0, 0.0, 0.3941], ["Ga", 0.1667, 0.3333, 0.3941], ["Ga", 0.3333, 0.6667, 0.3941], ["Ga", 0.3333, 0.1667, 0.3941], ["Ga", 0.5, 0.5, 0.3941], ["Ga", 0.6667, 0.8333, 0.3941], ["Ga", 0.5, 0.0, 0.3941], ["Ga", 0.6667, 0.3333, 0.3941], ["Ga", 0.8333, 0.6667, 0.3941], ["Ga", 0.8333, 0.1667, 0.3941], ["N", 0.1667, 0.6667, 0.3798], ["N", 0.3333, 1.0, 0.3798], ["N", 0.1667, 0.1667, 0.3798], ["N", 0.3333, 0.5, 0.3798], ["N", 0.5, 0.8333, 0.3798], ["N", 0.5, 0.3333, 0.3798], ["N", 0.6667, 0.6667, 0.3798], ["N", 0.8333, 1.0, 0.3798], ["N", 0.6667, 0.1667, 0.3798], ["N", 0.8333, 0.5, 0.3798], ["N", 0.0, 0.8333, 0.3798], ["N", 1.0, 0.3333, 0.3798], ["H", 0.3333, 1.0, 0.3571], ["H", 0.1667, 0.1667, 0.3571], ["H", 0.3333, 0.5, 0.3571], ["H", 0.5, 0.8333, 0.3571], ["H", 0.6667, 0.6667, 0.3571], ["H", 0.6667, 0.1667, 0.3571], ["H", 0.8333, 0.5, 0.3571], ["H", 0.0, 0.8333, 0.3571], ["H", 1.0, 0.3333, 0.3571], ["Ga", 0.0035, 0.5044, 0.0005], ["Ga", 0.169, 0.8363, 0.9988], ["Ga", 0.0066, 0.0003, 0.9974], ["Ga", 0.1685, 0.3351, 0.9977], ["Ga", 0.334, 0.6704, 0.0024], ["Ga", 0.3351, 0.1684, 0.0001], ["Ga", 0.4995, 0.5028, 0.9979], ["Ga", 0.6664, 0.8313, 0.0004], ["Ga", 0.5009, 0.0033, 0.0001], ["Ga", 0.6756, 0.3417, 0.0007], ["Ga", 0.8348, 0.672, 0.9993], ["Ga", 0.8358, 0.1682, 0.0079], ["N", 0.167, 0.67, 0.0149], ["N", 0.336, 0.0021, 0.0146], ["N", 0.1677, 0.1684, 0.0134], ["N", 0.3336, 0.5013, 0.014], ["N", 0.5035, 0.8384, 0.0146], ["N", 0.5048, 0.338, 0.0131], ["N", 0.6646, 0.666, 0.0143], ["N", 0.837, 0.9999, 0.013], ["N", 0.6684, 0.1697, 0.0147], ["N", 0.8386, 0.5071, 0.0143], ["N", 0.0025, 0.8366, 0.014], ["N", 0.0018, 0.3362, 0.0148], ["Ga", 0.1666, 0.6679, 0.0581], ["Ga", 0.3331, 1.0, 0.0578], ["Ga", 0.1666, 0.1668, 0.0571], ["Ga", 0.3337, 0.4997, 0.0575], ["Ga", 0.5005, 0.8341, 0.0581], ["Ga", 0.5003, 0.3345, 0.0573], ["Ga", 0.6659, 0.6654, 0.0577], ["Ga", 0.8343, 0.9978, 0.0583], ["Ga", 0.6649, 0.1668, 0.0589], ["Ga", 0.8344, 0.5016, 0.0579], ["Ga", 0.0007, 0.8339, 0.0574], ["Ga", 0.0026, 0.3357, 0.0587], ["N", 0.0, 0.5, 0.0722], ["N", 0.1667, 0.8333, 0.0722], ["N", 0.0, 0.0, 0.0722], ["N", 0.1667, 0.3333, 0.0722], ["N", 0.3333, 0.6667, 0.0722], ["N", 0.3333, 0.1667, 0.0722], ["N", 0.5, 0.5, 0.0722], ["N", 0.6667, 0.8333, 0.0722], ["N", 0.5, 0.0, 0.0722], ["N", 0.6667, 0.3333, 0.0722], ["N", 0.8333, 0.6667, 0.0722], ["N", 0.8333, 0.1667, 0.0722], ["Ga", 0.0, 0.5, 0.1159], ["Ga", 0.1667, 0.8333, 0.1159], ["Ga", 0.0, 0.0, 0.1159], ["Ga", 0.1667, 0.3333, 0.1159], ["Ga", 0.3333, 0.6667, 0.1159], ["Ga", 0.3333, 0.1667, 0.1159], ["Ga", 0.5, 0.5, 0.1159], ["Ga", 0.6667, 0.8333, 0.1159], ["Ga", 0.5, 0.0, 0.1159], ["Ga", 0.6667, 0.3333, 0.1159], ["Ga", 0.8333, 0.6667, 0.1159], ["Ga", 0.8333, 0.1667, 0.1159], ["N", 0.1667, 0.6667, 0.1301], ["N", 0.3333, 1.0, 0.1301], ["N", 0.1667, 0.1667, 0.1301], ["N", 0.3333, 0.5, 0.1301], ["N", 0.5, 0.8333, 0.1301], ["N", 0.5, 0.3333, 0.1301], ["N", 0.6667, 0.6667, 0.1301], ["N", 0.8333, 1.0, 0.1301], ["N", 0.6667, 0.1667, 0.1301], ["N", 0.8333, 0.5, 0.1301], ["N", 0.0, 0.8333, 0.1301], ["N", 1.0, 0.3333, 0.1301], ["Ga", 0.1667, 0.6667, 0.1738], ["Ga", 0.3333, 1.0, 0.1738], ["Ga", 0.1667, 0.1667, 0.1738], ["Ga", 0.3333, 0.5, 0.1738], ["Ga", 0.5, 0.8333, 0.1738], ["Ga", 0.5, 0.3333, 0.1738], ["Ga", 0.6667, 0.6667, 0.1738], ["Ga", 0.8333, 1.0, 0.1738], ["Ga", 0.6667, 0.1667, 0.1738], ["Ga", 0.8333, 0.5, 0.1738], ["Ga", 0.0, 0.8333, 0.1738], ["Ga", 1.0, 0.3333, 0.1738], ["N", 0.0, 0.5, 0.1881], ["N", 0.1667, 0.8333, 0.1881], ["N", 0.0, 0.0, 0.1881], ["N", 0.1667, 0.3333, 0.1881], ["N", 0.3333, 0.6667, 0.1881], ["N", 0.3333, 0.1667, 0.1881], ["N", 0.5, 0.5, 0.1881], ["N", 0.6667, 0.8333, 0.1881], ["N", 0.5, 0.0, 0.1881], ["N", 0.6667, 0.3333, 0.1881], ["N", 0.8333, 0.6667, 0.1881], ["N", 0.8333, 0.1667, 0.1881], ["Ga", 0.0, 0.5, 0.2317], ["Ga", 0.1667, 0.8333, 0.2317], ["Ga", 0.0, 0.0, 0.2317], ["Ga", 0.1667, 0.3333, 0.2317], ["Ga", 0.3333, 0.6667, 0.2317], ["Ga", 0.3333, 0.1667, 0.2317], ["Ga", 0.5, 0.5, 0.2317], ["Ga", 0.6667, 0.8333, 0.2317], ["Ga", 0.5, 0.0, 0.2317], ["Ga", 0.6667, 0.3333, 0.2317], ["Ga", 0.8333, 0.6667, 0.2317], ["Ga", 0.8333, 0.1667, 0.2317], ["N", 0.1667, 0.6667, 0.246], ["N", 0.3333, 1.0, 0.246], ["N", 0.1667, 0.1667, 0.246], ["N", 0.3333, 0.5, 0.246], ["N", 0.5, 0.8333, 0.246], ["N", 0.5, 0.3333, 0.246], ["N", 0.6667, 0.6667, 0.246], ["N", 0.8333, 1.0, 0.246], ["N", 0.6667, 0.1667, 0.246], ["N", 0.8333, 0.5, 0.246], ["N", 0.0, 0.8333, 0.246], ["N", 1.0, 0.3333, 0.246], ["H", 0.3333, 1.0, 0.2687], ["H", 0.1667, 0.1667, 0.2687], ["H", 0.3333, 0.5, 0.2687], ["H", 0.5, 0.8333, 0.2687], ["H", 0.6667, 0.6667, 0.2687], ["H", 0.6667, 0.1667, 0.2687], ["H", 0.8333, 0.5, 0.2687], ["H", 0.0, 0.8333, 0.2687], ["H", 1.0, 0.3333, 0.2687], ["Zr", 0.4904, 0.1649, 0.8053], ["O", 0.7757, 0.9573, 0.7786], ["O", 0.4809, 0.5025, 0.9566], ["O", 0.6579, 0.8199, 0.6686], ["Zr", 0.2689, 0.6887, 0.8094], ["Zr", 0.6469, 0.4197, 0.7521], ["O", 0.3322, 0.6934, 0.9612], ["O", 0.5469, 0.9319, 0.8946], ["Zr", 0.5855, 0.7359, 0.7569], ["O", 0.201, 0.3324, 0.665], ["O", 0.071, 0.5455, 0.9016], ["O", 0.5789, 0.9679, 0.7288], ["O", 0.5266, 0.5192, 0.6695], ["O", 0.3492, 0.0269, 0.7197], ["Er", 0.585, 0.7779, 0.8659], ["O", 0.1114, 0.5745, 0.8439], ["O", 0.1731, 0.786, 0.7745], ["O", 0.1096, 0.5214, 0.788], ["N", 0.022, 0.0217, 0.6701], ["Zr", 0.0403, 0.1666, 0.9267], ["O", 0.0137, 0.504, 0.9591], ["O", 0.2261, 0.4059, 0.8989], ["O", 0.1609, 0.1566, 0.7213], ["O", 0.5655, 0.1944, 0.8478], ["O", 0.4894, 0.6802, 0.7147], ["O", 0.3181, 0.0558, 0.7773], ["O", 0.2573, 0.3824, 0.7664], ["Zr", 0.8361, 0.4629, 0.692], ["N", 0.0127, 0.5347, 0.7291], ["Zr", 0.9439, 0.9835, 0.7487], ["Zr", 0.5065, 0.8413, 0.9366], ["O", 0.8271, 0.5246, 0.8974], ["O", 0.1655, 0.8311, 0.6681], ["N", 0.1516, 0.3407, 0.9567], ["Zr", 0.7779, 0.1222, 0.8849], ["O", 0.6021, 0.6238, 0.793], ["O", 0.9235, 0.1587, 0.7323], ["Zr", 0.1734, 0.9512, 0.9223], ["O", 0.5189, 0.4575, 0.8532], ["O", 0.0155, 0.7549, 0.8329], ["O", 0.8674, 0.3337, 0.8567], ["O", 0.9741, 0.8075, 0.9039], ["O", 0.7954, 0.5812, 0.7224], ["Zr", 0.0234, 0.1943, 0.688], ["Zr", 0.4979, 0.8405, 0.6904], ["Er", 0.3674, 0.427, 0.7028], ["O", 0.5301, 0.3575, 0.9073], ["N", 0.0015, 0.5064, 0.6663], ["Er", 0.8933, 0.4258, 0.811], ["O", 0.6622, 0.3278, 0.6664], ["O", 0.0991, 0.0862, 0.78], ["O", 0.9765, 0.1766, 0.859], ["N", 0.8266, 0.0049, 0.9114], ["O", 0.8645, 0.1831, 0.6668], ["O", 0.7819, 0.5162, 0.8387], ["Zr", 0.8486, 0.9996, 0.8232], ["O", 0.4532, 0.2976, 0.7269], ["Zr", 0.9864, 0.6869, 0.7496], ["Zr", 0.164, 0.5966, 0.6944], ["Zr", 0.2828, 0.2147, 0.7588], ["O", 0.3098, 0.7756, 0.7169], ["Zr", 0.866, 0.4121, 0.9266], ["O", 0.2037, 0.8302, 0.8876], ["O", 0.3817, 0.0621, 0.9079], ["O", 0.9392, 0.8261, 0.7826], ["O", 0.5736, 0.5533, 0.7374], ["O", 0.0336, 0.0021, 0.8338], ["O", 0.8998, 0.2662, 0.7809], ["O", 0.5148, 0.0167, 0.6681], ["O", 0.1688, 0.4262, 0.7127], ["Zr", 0.4223, 0.4716, 0.8187], ["Zr", 0.1432, 0.9338, 0.8075], ["O", 0.7622, 0.8262, 0.7292], ["Zr", 0.3721, 0.9082, 0.7524], ["Zr", 0.076, 0.3898, 0.7543], ["Zr", 0.7232, 0.1496, 0.7549], ["O", 0.3512, 0.1652, 0.9595], ["O", 0.0063, 0.9981, 0.9552], ["Zr", 0.5143, 0.1735, 0.6951], ["O", 0.646, 0.6754, 0.9028], ["N", 0.7625, 0.808, 0.8389], ["Zr", 0.8033, 0.6833, 0.8141], ["O", 0.3405, 0.6786, 0.6653], ["O", 0.298, 0.1058, 0.8351], ["O", 0.8171, 0.637, 0.668], ["O", 0.1749, 0.8554, 0.9587], ["O", 0.6556, 0.83, 0.9588], ["N", 0.1611, 0.1189, 0.901], ["O", 0.5428, 0.0395, 0.7804], ["Zr", 0.1684, 0.1659, 0.8577], ["O", 0.3481, 0.1598, 0.6692], ["O", 0.4126, 0.7479, 0.7738], ["Zr", 0.4633, 0.4987, 0.9145], ["Zr", 0.5156, 0.1979, 0.9364], ["Zr", 0.6891, 0.6747, 0.6952], ["Zr", 0.8181, 0.815, 0.9282], ["Zr", 0.0777, 0.4016, 0.8682], ["O", 0.5198, 0.0163, 0.9581], ["Zr", 0.1651, 0.984, 0.6912], ["O", 0.4612, 0.3307, 0.7897], ["O", 0.8349, 0.5564, 0.7791], ["O", 0.4045, 0.6571, 0.9108], ["Zr", 0.6601, 0.3804, 0.8709], ["O", 0.3164, 0.8808, 0.8237], ["O", 0.8212, 0.6934, 0.9598], ["Er", 0.4065, 0.9808, 0.8674], ["O", 0.6784, 0.2959, 0.7859], ["O", 0.2276, 0.3614, 0.8383], ["N", 0.6952, 0.2856, 0.7256], ["O", 0.7055, 0.3382, 0.9595], ["Zr", 0.196, 0.5207, 0.9348], ["O", 0.4091, 0.6492, 0.8323], ["O", 0.0352, 0.8708, 0.7275], ["Zr", 0.0175, 0.6799, 0.8752], ["O", 0.688, 0.2393, 0.9044], ["O", 0.9485, 0.2896, 0.9111], ["O", 0.6935, 0.0055, 0.8463]]}, "structure_after_r2scan": {"lattice_angstrom": [[9.567, 5.524, 0.0], [-9.567, 5.524, 0.0], [0.0, 0.0, 44.835]], "sites_fractional": [["Ga", 0.0022, 0.4989, 0.626], ["Ga", 0.1657, 0.8314, 0.6254], ["Ga", 0.9993, 0.9985, 0.6283], ["Ga", 0.1691, 0.3321, 0.6241], ["Ga", 0.3328, 0.6661, 0.6237], ["Ga", 0.3344, 0.167, 0.628], ["Ga", 0.503, 0.5028, 0.6267], ["Ga", 0.669, 0.8331, 0.6261], ["Ga", 0.5007, 0.0032, 0.6245], ["Ga", 0.6662, 0.3318, 0.626], ["Ga", 0.8331, 0.6619, 0.6271], ["Ga", 0.8352, 0.1677, 0.626], ["N", 0.167, 0.6669, 0.6107], ["N", 0.3333, 0.0018, 0.6118], ["N", 0.1685, 0.1635, 0.6118], ["N", 0.3367, 0.5006, 0.6113], ["N", 0.5023, 0.8353, 0.6117], ["N", 0.4998, 0.3337, 0.6127], ["N", 0.6687, 0.6667, 0.6119], ["N", 0.8339, 0.9994, 0.6121], ["N", 0.6688, 0.1679, 0.6114], ["N", 0.8329, 0.4972, 0.6117], ["N", 0.9969, 0.8307, 0.6124], ["N", 0.0025, 0.333, 0.6109], ["Ga", 0.1662, 0.6667, 0.5676], ["Ga", 0.333, 0.0007, 0.5682], ["Ga", 0.1669, 0.1654, 0.5684], ["Ga", 0.334, 0.4998, 0.5678], ["Ga", 0.5009, 0.834, 0.5679], ["Ga", 0.4995, 0.3331, 0.5686], ["Ga", 0.6673, 0.6667, 0.5683], ["Ga", 0.834, 0.0, 0.5685], ["Ga", 0.6676, 0.1673, 0.5679], ["Ga", 0.8333, 0.4999, 0.5683], ["Ga", 0.9989, 0.8331, 0.5687], ["Ga", 0.0002, 0.3335, 0.5678], ["N", 0.0, 0.5, 0.5536], ["N", 0.1667, 0.8333, 0.5536], ["N", 0.0, 0.0, 0.5536], ["N", 0.1667, 0.3333, 0.5536], ["N", 0.3333, 0.6667, 0.5536], ["N", 0.3333, 0.1667, 0.5536], ["N", 0.5, 0.5, 0.5536], ["N", 0.6667, 0.8333, 0.5536], ["N", 0.5, 0.0, 0.5536], ["N", 0.6667, 0.3333, 0.5536], ["N", 0.8333, 0.6667, 0.5536], ["N", 0.8333, 0.1667, 0.5536], ["Ga", 0.0, 0.5, 0.5099], ["Ga", 0.1667, 0.8333, 0.5099], ["Ga", 0.0, 0.0, 0.5099], ["Ga", 0.1667, 0.3333, 0.5099], ["Ga", 0.3333, 0.6667, 0.5099], ["Ga", 0.3333, 0.1667, 0.5099], ["Ga", 0.5, 0.5, 0.5099], ["Ga", 0.6667, 0.8333, 0.5099], ["Ga", 0.5, 0.0, 0.5099], ["Ga", 0.6667, 0.3333, 0.5099], ["Ga", 0.8333, 0.6667, 0.5099], ["Ga", 0.8333, 0.1667, 0.5099], ["N", 0.1667, 0.6667, 0.4957], ["N", 0.3333, 1.0, 0.4957], ["N", 0.1667, 0.1667, 0.4957], ["N", 0.3333, 0.5, 0.4957], ["N", 0.5, 0.8333, 0.4957], ["N", 0.5, 0.3333, 0.4957], ["N", 0.6667, 0.6667, 0.4957], ["N", 0.8333, 1.0, 0.4957], ["N", 0.6667, 0.1667, 0.4957], ["N", 0.8333, 0.5, 0.4957], ["N", 0.0, 0.8333, 0.4957], ["N", 1.0, 0.3333, 0.4957], ["Ga", 0.1667, 0.6667, 0.452], ["Ga", 0.3333, 1.0, 0.452], ["Ga", 0.1667, 0.1667, 0.452], ["Ga", 0.3333, 0.5, 0.452], ["Ga", 0.5, 0.8333, 0.452], ["Ga", 0.5, 0.3333, 0.452], ["Ga", 0.6667, 0.6667, 0.452], ["Ga", 0.8333, 1.0, 0.452], ["Ga", 0.6667, 0.1667, 0.452], ["Ga", 0.8333, 0.5, 0.452], ["Ga", 0.0, 0.8333, 0.452], ["Ga", 1.0, 0.3333, 0.452], ["N", 0.0, 0.5, 0.4377], ["N", 0.1667, 0.8333, 0.4377], ["N", 0.0, 0.0, 0.4377], ["N", 0.1667, 0.3333, 0.4377], ["N", 0.3333, 0.6667, 0.4377], ["N", 0.3333, 0.1667, 0.4377], ["N", 0.5, 0.5, 0.4377], ["N", 0.6667, 0.8333, 0.4377], ["N", 0.5, 0.0, 0.4377], ["N", 0.6667, 0.3333, 0.4377], ["N", 0.8333, 0.6667, 0.4377], ["N", 0.8333, 0.1667, 0.4377], ["Ga", 0.0, 0.5, 0.3941], ["Ga", 0.1667, 0.8333, 0.3941], ["Ga", 0.0, 0.0, 0.3941], ["Ga", 0.1667, 0.3333, 0.3941], ["Ga", 0.3333, 0.6667, 0.3941], ["Ga", 0.3333, 0.1667, 0.3941], ["Ga", 0.5, 0.5, 0.3941], ["Ga", 0.6667, 0.8333, 0.3941], ["Ga", 0.5, 0.0, 0.3941], ["Ga", 0.6667, 0.3333, 0.3941], ["Ga", 0.8333, 0.6667, 0.3941], ["Ga", 0.8333, 0.1667, 0.3941], ["N", 0.1667, 0.6667, 0.3798], ["N", 0.3333, 1.0, 0.3798], ["N", 0.1667, 0.1667, 0.3798], ["N", 0.3333, 0.5, 0.3798], ["N", 0.5, 0.8333, 0.3798], ["N", 0.5, 0.3333, 0.3798], ["N", 0.6667, 0.6667, 0.3798], ["N", 0.8333, 1.0, 0.3798], ["N", 0.6667, 0.1667, 0.3798], ["N", 0.8333, 0.5, 0.3798], ["N", 0.0, 0.8333, 0.3798], ["N", 1.0, 0.3333, 0.3798], ["H", 0.3333, 1.0, 0.3571], ["H", 0.1667, 0.1667, 0.3571], ["H", 0.3333, 0.5, 0.3571], ["H", 0.5, 0.8333, 0.3571], ["H", 0.6667, 0.6667, 0.3571], ["H", 0.6667, 0.1667, 0.3571], ["H", 0.8333, 0.5, 0.3571], ["H", 0.0, 0.8333, 0.3571], ["H", 1.0, 0.3333, 0.3571], ["Ga", 0.0001, 0.5018, 0.0001], ["Ga", 0.166, 0.8341, 0.9986], ["Ga", 0.0033, 0.9974, 0.997], ["Ga", 0.1643, 0.3313, 0.9977], ["Ga", 0.3303, 0.6672, 0.0021], ["Ga", 0.3337, 0.1672, 0.0005], ["Ga", 0.4963, 0.4999, 0.998], ["Ga", 0.6628, 0.8283, 0.9997], ["Ga", 0.4981, 0.9997, 0.9998], ["Ga", 0.6717, 0.3383, 0.0001], ["Ga", 0.8314, 0.6694, 0.9988], ["Ga", 0.8337, 0.1668, 0.0073], ["N", 0.1639, 0.6678, 0.0147], ["N", 0.3337, 0.9996, 0.0145], ["N", 0.1648, 0.1652, 0.0134], ["N", 0.3304, 0.4986, 0.014], ["N", 0.5004, 0.835, 0.0144], ["N", 0.5033, 0.3369, 0.0136], ["N", 0.662, 0.6641, 0.0142], ["N", 0.8338, 0.9976, 0.0127], ["N", 0.6655, 0.1668, 0.0146], ["N", 0.8351, 0.5042, 0.0139], ["N", 0.9994, 0.834, 0.0139], ["N", 0.9991, 0.3347, 0.0152], ["Ga", 0.1661, 0.6675, 0.0579], ["Ga", 0.3327, 0.9995, 0.0576], ["Ga", 0.166, 0.1663, 0.057], ["Ga", 0.3333, 0.4993, 0.0574], ["Ga", 0.5002, 0.8337, 0.0579], ["Ga", 0.5004, 0.3345, 0.0573], ["Ga", 0.6656, 0.6653, 0.0574], ["Ga", 0.834, 0.9976, 0.0579], ["Ga", 0.6646, 0.1666, 0.0586], ["Ga", 0.8339, 0.5014, 0.0575], ["Ga", 0.0002, 0.8334, 0.0571], ["Ga", 0.0023, 0.3356, 0.0586], ["N", 0.0, 0.5, 0.0722], ["N", 0.1667, 0.8333, 0.0722], ["N", 0.0, 0.0, 0.0722], ["N", 0.1667, 0.3333, 0.0722], ["N", 0.3333, 0.6667, 0.0722], ["N", 0.3333, 0.1667, 0.0722], ["N", 0.5, 0.5, 0.0722], ["N", 0.6667, 0.8333, 0.0722], ["N", 0.5, 0.0, 0.0722], ["N", 0.6667, 0.3333, 0.0722], ["N", 0.8333, 0.6667, 0.0722], ["N", 0.8333, 0.1667, 0.0722], ["Ga", 0.0, 0.5, 0.1159], ["Ga", 0.1667, 0.8333, 0.1159], ["Ga", 0.0, 0.0, 0.1159], ["Ga", 0.1667, 0.3333, 0.1159], ["Ga", 0.3333, 0.6667, 0.1159], ["Ga", 0.3333, 0.1667, 0.1159], ["Ga", 0.5, 0.5, 0.1159], ["Ga", 0.6667, 0.8333, 0.1159], ["Ga", 0.5, 0.0, 0.1159], ["Ga", 0.6667, 0.3333, 0.1159], ["Ga", 0.8333, 0.6667, 0.1159], ["Ga", 0.8333, 0.1667, 0.1159], ["N", 0.1667, 0.6667, 0.1301], ["N", 0.3333, 1.0, 0.1301], ["N", 0.1667, 0.1667, 0.1301], ["N", 0.3333, 0.5, 0.1301], ["N", 0.5, 0.8333, 0.1301], ["N", 0.5, 0.3333, 0.1301], ["N", 0.6667, 0.6667, 0.1301], ["N", 0.8333, 1.0, 0.1301], ["N", 0.6667, 0.1667, 0.1301], ["N", 0.8333, 0.5, 0.1301], ["N", 0.0, 0.8333, 0.1301], ["N", 1.0, 0.3333, 0.1301], ["Ga", 0.1667, 0.6667, 0.1738], ["Ga", 0.3333, 1.0, 0.1738], ["Ga", 0.1667, 0.1667, 0.1738], ["Ga", 0.3333, 0.5, 0.1738], ["Ga", 0.5, 0.8333, 0.1738], ["Ga", 0.5, 0.3333, 0.1738], ["Ga", 0.6667, 0.6667, 0.1738], ["Ga", 0.8333, 1.0, 0.1738], ["Ga", 0.6667, 0.1667, 0.1738], ["Ga", 0.8333, 0.5, 0.1738], ["Ga", 0.0, 0.8333, 0.1738], ["Ga", 1.0, 0.3333, 0.1738], ["N", 0.0, 0.5, 0.1881], ["N", 0.1667, 0.8333, 0.1881], ["N", 0.0, 0.0, 0.1881], ["N", 0.1667, 0.3333, 0.1881], ["N", 0.3333, 0.6667, 0.1881], ["N", 0.3333, 0.1667, 0.1881], ["N", 0.5, 0.5, 0.1881], ["N", 0.6667, 0.8333, 0.1881], ["N", 0.5, 0.0, 0.1881], ["N", 0.6667, 0.3333, 0.1881], ["N", 0.8333, 0.6667, 0.1881], ["N", 0.8333, 0.1667, 0.1881], ["Ga", 0.0, 0.5, 0.2317], ["Ga", 0.1667, 0.8333, 0.2317], ["Ga", 0.0, 0.0, 0.2317], ["Ga", 0.1667, 0.3333, 0.2317], ["Ga", 0.3333, 0.6667, 0.2317], ["Ga", 0.3333, 0.1667, 0.2317], ["Ga", 0.5, 0.5, 0.2317], ["Ga", 0.6667, 0.8333, 0.2317], ["Ga", 0.5, 0.0, 0.2317], ["Ga", 0.6667, 0.3333, 0.2317], ["Ga", 0.8333, 0.6667, 0.2317], ["Ga", 0.8333, 0.1667, 0.2317], ["N", 0.1667, 0.6667, 0.246], ["N", 0.3333, 1.0, 0.246], ["N", 0.1667, 0.1667, 0.246], ["N", 0.3333, 0.5, 0.246], ["N", 0.5, 0.8333, 0.246], ["N", 0.5, 0.3333, 0.246], ["N", 0.6667, 0.6667, 0.246], ["N", 0.8333, 1.0, 0.246], ["N", 0.6667, 0.1667, 0.246], ["N", 0.8333, 0.5, 0.246], ["N", 0.0, 0.8333, 0.246], ["N", 1.0, 0.3333, 0.246], ["H", 0.3333, 1.0, 0.2687], ["H", 0.1667, 0.1667, 0.2687], ["H", 0.3333, 0.5, 0.2687], ["H", 0.5, 0.8333, 0.2687], ["H", 0.6667, 0.6667, 0.2687], ["H", 0.6667, 0.1667, 0.2687], ["H", 0.8333, 0.5, 0.2687], ["H", 0.0, 0.8333, 0.2687], ["H", 1.0, 0.3333, 0.2687], ["Zr", 0.4869, 0.1467, 0.8057], ["O", 0.7634, 0.9336, 0.7782], ["O", 0.4724, 0.4951, 0.9569], ["O", 0.65, 0.8133, 0.6678], ["Zr", 0.2668, 0.6765, 0.8089], ["Zr", 0.6391, 0.4187, 0.753], ["O", 0.3239, 0.6834, 0.961], ["O", 0.5335, 0.9142, 0.8932], ["Zr", 0.5889, 0.7276, 0.759], ["O", 0.1812, 0.33, 0.6653], ["O", 0.061, 0.529, 0.9012], ["O", 0.5655, 0.0026, 0.7229], ["O", 0.511, 0.5118, 0.6686], ["O", 0.3345, 0.0157, 0.7196], ["Er", 0.5727, 0.7619, 0.8648], ["O", 0.1036, 0.5561, 0.8434], ["O", 0.1708, 0.7716, 0.7746], ["O", 0.1057, 0.5083, 0.7879], ["N", 0.0145, 0.019, 0.6705], ["Zr", 0.0319, 0.1536, 0.9262], ["O", 0.0055, 0.4944, 0.9589], ["O", 0.2165, 0.3883, 0.9002], ["O", 0.1617, 0.1534, 0.7216], ["O", 0.5563, 0.1737, 0.8485], ["O", 0.5171, 0.7188, 0.7177], ["O", 0.3129, 0.0393, 0.7778], ["O", 0.2546, 0.3627, 0.7744], ["Zr", 0.8359, 0.4595, 0.6925], ["N", 0.0121, 0.5194, 0.7293], ["Zr", 0.9397, 0.9674, 0.7486], ["Zr", 0.4962, 0.83, 0.9359], ["O", 0.8148, 0.5061, 0.8975], ["O", 0.166, 0.8431, 0.666], ["N", 0.138, 0.3271, 0.9569], ["Zr", 0.767, 0.1072, 0.8841], ["O", 0.6033, 0.5891, 0.789], ["O", 0.9175, 0.1456, 0.733], ["Zr", 0.1563, 0.9292, 0.9209], ["O", 0.5116, 0.4289, 0.8498], ["O", 0.0096, 0.7393, 0.8323], ["O", 0.8614, 0.3147, 0.856], ["O", 0.9576, 0.787, 0.9028], ["O", 0.7915, 0.5748, 0.7237], ["Zr", 0.0072, 0.1832, 0.6886], ["Zr", 0.4901, 0.8374, 0.6886], ["Er", 0.3526, 0.365, 0.6973], ["O", 0.517, 0.3431, 0.9065], ["N", 0.0052, 0.5024, 0.6676], ["Er", 0.8912, 0.4114, 0.8112], ["O", 0.6597, 0.3182, 0.6681], ["O", 0.0938, 0.0682, 0.78], ["O", 0.9699, 0.1594, 0.8599], ["N", 0.8168, 0.9904, 0.9109], ["O", 0.8526, 0.176, 0.6667], ["O", 0.7856, 0.5037, 0.8398], ["Zr", 0.8372, 0.9775, 0.8229], ["O", 0.4519, 0.2777, 0.7288], ["Zr", 0.9832, 0.6726, 0.7498], ["Zr", 0.1674, 0.5708, 0.6966], ["Zr", 0.2798, 0.1982, 0.7601], ["O", 0.3037, 0.7635, 0.7162], ["Zr", 0.8557, 0.396, 0.9265], ["O", 0.1886, 0.8135, 0.8862], ["O", 0.3677, 0.0401, 0.9091], ["O", 0.934, 0.8082, 0.7823], ["O", 0.5517, 0.5338, 0.7321], ["O", 0.0228, 0.9837, 0.8335], ["O", 0.8977, 0.2517, 0.7822], ["O", 0.5061, 0.0112, 0.6662], ["O", 0.188, 0.4144, 0.7171], ["Zr", 0.4068, 0.4476, 0.8168], ["Zr", 0.1363, 0.9169, 0.8077], ["O", 0.7667, 0.8081, 0.7304], ["Zr", 0.3649, 0.898, 0.7515], ["Zr", 0.079, 0.3712, 0.7569], ["Zr", 0.7195, 0.1508, 0.7556], ["O", 0.3557, 0.1704, 0.9605], ["O", 0.9967, 0.9881, 0.9551], ["Zr", 0.522, 0.1576, 0.6986], ["O", 0.6318, 0.6616, 0.9016], ["N", 0.7439, 0.7829, 0.8369], ["Zr", 0.7985, 0.663, 0.8137], ["O", 0.3356, 0.6739, 0.665], ["O", 0.2878, 0.0849, 0.8359], ["O", 0.8065, 0.6277, 0.6684], ["O", 0.1679, 0.8461, 0.9584], ["O", 0.6449, 0.8184, 0.9583], ["N", 0.1503, 0.1003, 0.9011], ["O", 0.5386, 0.0248, 0.7795], ["Zr", 0.1588, 0.1475, 0.8577], ["O", 0.3465, 0.1719, 0.6712], ["O", 0.4142, 0.7411, 0.7737], ["Zr", 0.4502, 0.4839, 0.9149], ["Zr", 0.5056, 0.1843, 0.9358], ["Zr", 0.6735, 0.6637, 0.6957], ["Zr", 0.8045, 0.7999, 0.9271], ["Zr", 0.0698, 0.3837, 0.8681], ["O", 0.5132, 0.0054, 0.958], ["Zr", 0.1614, 0.9799, 0.6919], ["O", 0.4552, 0.3087, 0.7899], ["O", 0.8359, 0.5392, 0.7795], ["O", 0.3909, 0.6425, 0.9106], ["Zr", 0.6476, 0.3639, 0.8703], ["O", 0.314, 0.8657, 0.8241], ["O", 0.8125, 0.6828, 0.9593], ["Er", 0.3918, 0.9658, 0.8677], ["O", 0.6761, 0.2813, 0.7871], ["O", 0.2204, 0.3455, 0.8398], ["N", 0.6997, 0.2898, 0.727], ["O", 0.6962, 0.3253, 0.9592], ["Zr", 0.1863, 0.5094, 0.9348], ["O", 0.4084, 0.6321, 0.8304], ["O", 0.0362, 0.8616, 0.7277], ["Zr", 0.0027, 0.6571, 0.8743], ["O", 0.6777, 0.2249, 0.9042], ["O", 0.9377, 0.2741, 0.9108], ["O", 0.6858, 0.9864, 0.846]]}, "definitions": "The barrier for holes is the channel's valence edge less the insulator's, and that for electrons is the insulator's conduction edge less the channel's. By our own rule, the glass's valence edge passes over one filled level for every 20 anions, which in oxides usually puts it 0.2 to 0.7 eV under the highest, and with nitrogen can put it further. Its conduction edge passes over up to as many empty levels that are spread over fewer than ten atoms.", "run_times": ["r²SCAN and HSE06 on the channel's crystal in our DFT code (4 atoms): 11 s on 16 vCPUs (Intel Xeon).", "melt, quench and vibrations of the glass with PET-MAD, 6 runs (100 atoms): 1,784 to 2,529 s each on 4 vCPUs (AMD EPYC).", "r²SCAN relaxation of the glass in our DFT code, 6 runs (100 atoms): 247 to 504 s each on 16 vCPUs (AMD EPYC, Intel Xeon).", "levels of the glass in our DFT code, once with HSE06 and twice with dielectric-dependent PBE0, 6 runs (100 atoms): 262 to 524 s each on 16 vCPUs (AMD EPYC, Intel Xeon).", "melt and quench of the insulator on the channel with PET-MAD, 10 runs (285 atoms): 792 to 3,002 s each on 16 vCPUs (AMD EPYC, Intel Xeon).", "r²SCAN relaxation of the stack in our DFT code, 10 runs (375 atoms): 328 to 836 s each on 16 vCPUs (AMD EPYC, Intel Xeon)."]}